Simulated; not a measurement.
{"formula": "Na6PtGe2", "space_group": "R-3m", "property": "optical response and colour of a metal", "method": {"name": "r²SCAN", "program": "dft", "known_error": "In our tests on 21 metals, its reflectance near 633 nm missed the measured one by 4 percentage points in the median, but by 19 to 28 in copper, TiN and AuAl₂, and in an earlier test by 38 in VN."}, "notes": ["The spectrum is that of independent particles, without local fields or spin–orbit coupling. The free electrons' damping isn't calculated, but taken as 0.1 eV. The transitions between bands are smeared by 0.1 eV, and their lifetimes, which would smooth peaks and dips, are left out.", "A reflectance is a flat surface's at normal incidence, and the colour is that of its mirror reflection in daylight. They and ε are means over polarisations. The film is free-standing and has that mean ε, and the sunlight is AM1.5G. The sphere is far smaller than the wavelength, and a value for a range is a mean over photon energy. The dip is the lowest clear local minimum from 390 to 750 nm, and its place is only rough.", "The lowest plasmon is taken as the first energy at which ε₁ rises through zero with an ε₂ under 2, or under 5 if that zero is sharp. The strongest peak of energy loss can lie far higher."], "values": {"unscreened_plasma_energy_of_free_electrons_eV": 2.28, "least_unscreened_plasma_energy_over_polarisations_eV": 1.35, "polarisation_of_plasmon_and_onset": "across c", "lowest_plasmon_eV": 7.58, "interband_onset_eV": null, "reflectance_percent": {"450 nm": 33, "550 nm": 35, "633 nm": 33, "650 nm": 33}, "permittivity_at_633_nm": {"ε1": -4.7, "ε2": 6.2}, "dip_in_reflectance": {"wavelength_nm": 470, "reflectance_percent": 30}, "interband_ε2": {"0.5 eV": 9.2, "0.75 eV": 21, "1 eV": 18, "1.25 eV": 26, "1.5 eV": 16, "2 eV": 5.5, "3 eV": 8.8, "5 eV": 4.2}, "plasmonic_quality_−ε1/ε2_at_633_nm": 0.75, "colour_CIELAB": {"L*": 65, "a*": -2, "b*": 1, "C*": 2}, "sunlight_absorbed_by_an_opaque_piece_percent": 58, "daylight_through_a_10_nm_film_percent": 68, "width_of_hyperbolic_range_eV": 0.71, "absorption_of_a_small_sphere_in_water_um2_per_um3": {"400 to 700 nm": 13, "700 to 1350 nm": 14}, "mean_interband_ε2_from_800_to_2500_nm": 19}, "structure": {"cell": {"a": 5.132, "c": 28.503}, "sites": [["Na", "6c", 0, 0, 0.1909], ["Na", "6c", 0, 0, 0.3044], ["Na", "6c", 0, 0, 0.415], ["Pt", "3a", 0, 0, 0], ["Ge", "6c", 0, 0, 0.0836]], "relaxed_in": "r²SCAN", "starting_structure": "a calculated one from the Alexandria database"}, "ground_state": {"method": "r²SCAN", "program": "dft", "energy_above_hull_meV_per_atom": 14, "magnetic_order": "none"}, "notes_on_the_results": {"notes": ["The free electrons' plasma energy is 2.28 eV (2.6 across c and 1.3 along c). The plasmon is given for light polarised across c, where the crystal conducts best. That polarisation's ε₁ first rises through zero at 0.58 eV, but with an ε₂ of 16 that is too damped to count as a plasmon. The lowest zero that is sharp, or has little loss, is the plasmon at 7.58 eV. By axis, the lowest plasmons are: 7.58 eV (a zero at 0.58 eV is too damped) across c and none under 8 eV (a zero at 0.18 eV is too damped) along c.", "Up to 8 eV, the mean ε₂ of the transitions between bands has local peaks of 28 at 1.2 eV and 8.8 at 4.0 eV. For light polarised across c, the ε₂ of the transitions between bands is already over 1 at 0.3 eV, the lowest energy that is looked at, so no onset is given. A clear window, in which it stays under 1 just above the plasmon, is looked for only where the plasmon lies under 5 eV.", "At 633 nm, by axis, ε is 3.0 + 1.8i across c and −20 + 15i along c. Depending on the polarisation, it reflects 11% across c and 78% along c, a contrast of 67 points.", "Between 0.5 and 5 eV, a small sphere of it in water absorbs with its most prominent peak at 1.19 eV, where its cross-section for each volume is 24 μm² per μm³ and ε is −2.6 + 3.3i for the polarisation that absorbs most. By 5 eV that cross-section has risen further, to 116. The sphere's plasmon needs ε₁ near −3.5 and a small ε₂.", "From 1.84 eV to 2.55 eV the crystal is hyperbolic: ε₁ is negative for one polarisation and positive for another, and in both larger in size than ε₂. The loss matters least at 2.32 eV, where ε is 4.9 + 1.2i across c and −10 + 6.0i along c. Its lower end is set by the negative ε₁, and just beyond it ε is −23 + 24i along c. Its upper end is set by the negative ε₁, and just beyond it ε is −4.4 + 4.4i along c."]}, "run_times": {"this_property": ["r²SCAN single point with independent-particle optics (9 atoms, 338 k-points, 169-point k-mesh for the optics, 117 bands, k·p interpolation between the k-points): 89 s on 4 vCPUs (Intel Xeon)."]}}